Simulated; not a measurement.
{"material": "amorphous SiO₂/largely crystalline HfO₂ with an oxide layer of 75% Ga and 25% Pr", "family": "dipole layers between amorphous silica and largely crystalline hafnia", "design": {"dopant": "Ga", "codopant": "Pr", "share": 25}, "added_cations_1e14_per_cm2": {"Ga": 5.44, "Pr": 1.81}, "method": "Learned potentials made this structure. NEP89 quenched the two films, and PET-MAD relaxed them, and then, with every mass set to 25 u, melted the middle of the stack at 5000 K, held it at 3200 K for 4.5 ps, cooled it to 1400 K in 9 ps and then to 100 K, and relaxed it. r²SCAN in our DFT code at 500 eV (PAW, Γ point, dipole correction) then relaxed it for up to 12 steps, towards 0.12 eV/Å. Atoms tagged 0 stayed where the potentials put them, and those tagged 2 moved as one body. The undoped stacks' and crystalline oxides' values were calculated beforehand in our DFT code, with the same PAW files. A threshold shift is the vacuum step of a blank, which is the same stack with a layer of HfO₂, less this stack's. The learned potential is poor for open 4f shells, so it melted La in place of Pr, and only the DFT relaxation tells the two apart. There Pr is trivalent, with its 4f electrons held in the core, so their levels are left out of the gap.", "check_against_measurements": "This method missed its check: for six elements, differences between mean shifts were 0.32 V off, where 0.25 was allowed and predicting no change gives 0.44. That supports a large change's direction, and not its size. The other quantities are unchecked. No measured shift was compared for Ga. No measured shift was compared for Pr.", "limits": "There is no silicon channel, gate metal or fixed charge, and the layer was put at the interface by hand. The potentials have no explicit long-range electrostatics. PET-MAD's energies favour large dipoles more than r²SCAN's do, so it probably exaggerates differences between layers. The slab's free faces can set its gap. The melt's height is fixed by an assumed volume for each oxide, which the added thickness mostly repeats.", "note": "This is one small glass. Its step scatters from glass to glass by 0.6 to 1.2 V, depending on the layer, so only the mean of many is a prediction. A state's shares are as our DFT code divides it among the atoms, and another division would give other shares.", "caution": "Some of these results are doubtful; see the notes after them.", "zero_of_the_shifts": "The blank only adds HfO₂ to HfO₂, which should shift nothing, yet its vacuum step lies 0.26 ± 0.05 V from that of the stack with no layer, for an unknown cause. So the zero of these shifts is unsure by about that much, and those from the blank were mostly more negative than the measured ones. This layer's mean shift is negative from the blank and positive from the stack with no layer, so the calculation doesn't show which way it moves a threshold.", "threshold_shift_of_all_cells_V": {"mean": -0.034, "standard_error": 0.068, "cells": 127, "mean_from_the_stack_with_no_layer": 0.227}, "left_out_of_the_mean_because": "the gap was under 0.2 eV", "r2SCAN": {"vacuum_step_hafnia_less_silica_eV": -3.813, "slab_gap_eV": 0.034, "highest_filled_state_shares": {"O": 0.95, "Si": 0.05, "Hf": 0.0, "Ga": 0.0, "Pr": 0.0}, "lowest_empty_state_shares": {"O": 0.41, "Si": 0.0, "Hf": 0.56, "Ga": 0.0, "Pr": 0.03}, "threshold_shift_V": 2.584, "largest_force_left_eV_per_angstrom": 0.075, "dopants": {"Ga": {"effective_coordination_number": 4.02, "oxygen_bond_angstrom": 1.858, "share_of_its_oxygens_on_Si": 0.41, "share_of_its_oxygens_on_Hf": 0.59}, "Pr": {"effective_coordination_number": 6.12, "oxygen_bond_angstrom": 2.491, "share_of_its_oxygens_on_Si": 0.4, "share_of_its_oxygens_on_Hf": 0.47}}, "Si_O_Si_bridges": 39, "oxygens_on_one_Si": 17, "O_O_bonds": 0}, "structure_from_the_learned_potentials": {"cell_angstrom": [10.5, 10.5, 29.0], "elements": "O Si O O Si Si O O O O O Si O Si O Si O O Si O O O O Si Si O Si O Si O Si O O O Si Si O O Si O O O Si O Si O Si Si Si O O O Si Si O O O Si O O O O O O O Si O O O O O O O O O Hf Hf O O O O O O O O Hf O O O O O O O Hf O O O O O O Hf Hf O O O O Hf O Hf Hf O O O Hf Hf O O O O Hf O O O Hf O Hf O O O Hf Hf Hf O Hf O Hf O Hf Hf Hf Hf O O Hf O O Ga O Ga Ga O O Pr O O O Ga Ga Pr O O O O Ga", "tags": "10000011001001100010110110111100101010111001000100110000111000100000101021221112222212211222121221111221111112211112122111212222222222111122111111111111111111111111", "positions_angstrom": [[8.574, 9.529, 9.777], [5.124, 1.172, 6.303], [5.323, 3.706, 8.641], [8.865, 1.651, 6.006], [7.66, 2.62, 6.524], [10.136, 1.412, 6.976], [7.742, 0.352, 11.919], [1.815, 2.254, 11.048], [8.237, 4.099, 6.272], [4.528, 6.225, 8.647], [9.827, 8.968, 12.052], [8.641, 9.618, 8.132], [7.549, 8.554, 5.281], [6.841, 1.732, 11.858], [3.745, 3.233, 12.446], [0.167, 6.698, 8.667], [8.772, 8.165, 7.43], [3.753, 8.69, 9.108], [2.927, 10.027, 9.479], [9.89, 0.076, 7.854], [7.5, 3.032, 12.453], [5.532, 1.29, 12.795], [0.75, 8.021, 7.87], [9.529, 7.282, 11.596], [0.765, 9.201, 13.154], [2.434, 0.303, 8.166], [6.324, 7.44, 11.411], [5.832, 8.795, 12.134], [2.621, 3.676, 11.37], [3.243, 4.248, 9.988], [5.025, 7.752, 8.691], [9.002, 6.321, 5.462], [6.242, 1.823, 10.36], [10.246, 2.674, 8.004], [2.122, 2.052, 16.372], [6.013, 2.256, 8.838], [1.472, 10.015, 10.235], [3.163, 4.462, 7.243], [1.196, 0.798, 11.21], [9.97, 6.295, 12.777], [1.613, 7.878, 12.947], [3.552, 1.296, 5.922], [1.809, 5.321, 6.941], [5.593, 6.186, 12.115], [9.44, 5.14, 6.49], [1.423, 5.681, 8.494], [2.34, 0.419, 6.557], [9.567, 2.432, 16.256], [8.935, 7.883, 5.822], [7.305, 10.165, 7.408], [0.114, 9.502, 14.591], [3.811, 0.149, 10.702], [4.047, 4.688, 8.635], [1.264, 8.144, 6.321], [5.156, 1.198, 7.94], [0.493, 4.634, 6.221], [6.159, 7.745, 9.833], [9.002, 10.256, 11.145], [10.08, 0.93, 11.158], [9.471, 5.82, 7.968], [0.996, 1.225, 6.151], [10.416, 8.448, 5.418], [7.928, 7.168, 11.603], [2.024, 6.709, 6.075], [6.22, 2.295, 5.812], [6.49, 9.203, 6.36], [7.465, 2.416, 8.129], [5.609, 8.139, 7.215], [10.255, 7.086, 10.187], [2.268, 9.375, 6.034], [1.678, 4.787, 12.054], [5.518, 10.246, 5.625], [4.395, 5.052, 23.669], [5.718, 8.233, 19.992], [6.879, 10.3, 21.902], [8.354, 3.301, 23.288], [7.681, 6.64, 19.745], [6.502, 6.944, 14.674], [0.83, 6.118, 17.479], [1.629, 3.297, 21.903], [4.397, 8.549, 23.666], [6.876, 3.302, 21.906], [9.602, 3.309, 21.701], [4.397, 1.55, 23.666], [2.253, 8.449, 16.325], [5.764, 5.052, 22.196], [4.354, 10.303, 21.709], [4.507, 7.788, 17.038], [5.654, 5.122, 19.97], [1.629, 6.797, 21.905], [1.955, 1.545, 23.716], [9.649, 1.553, 23.655], [7.46, 10.08, 19.204], [0.516, 5.048, 22.188], [0.524, 1.708, 16.025], [7.209, 8.552, 23.717], [1.954, 5.045, 23.718], [7.988, 8.781, 16.517], [0.332, 10.074, 17.802], [5.603, 1.69, 20.07], [4.573, 2.791, 14.168], [0.519, 8.547, 22.185], [4.351, 6.803, 21.71], [3.767, 5.276, 17.602], [0.706, 1.681, 20.025], [5.576, 10.488, 17.462], [8.818, 9.496, 18.04], [2.572, 0.466, 16.29], [4.129, 9.635, 16.215], [0.519, 1.547, 22.185], [7.21, 1.55, 23.716], [8.359, 4.798, 19.659], [9.197, 7.639, 18.94], [0.814, 6.787, 19.332], [9.893, 3.242, 19.54], [1.955, 8.549, 23.716], [8.342, 2.152, 19.453], [6.878, 6.8, 21.906], [1.632, 10.298, 21.9], [4.694, 6.784, 18.738], [2.764, 6.802, 19.342], [6.223, 3.011, 17.647], [9.648, 5.053, 23.662], [6.752, 3.294, 19.449], [9.649, 8.549, 23.657], [8.355, 6.799, 23.289], [4.349, 3.306, 21.711], [9.602, 6.802, 21.7], [7.207, 5.05, 23.719], [3.1, 3.296, 23.295], [8.355, 10.299, 23.286], [5.766, 1.55, 22.194], [9.605, 10.301, 21.7], [3.102, 10.297, 23.292], [0.827, 8.686, 20.084], [5.461, 10.255, 19.448], [2.302, 2.532, 17.902], [4.513, 10.118, 12.477], [3.101, 6.797, 23.295], [5.767, 8.551, 22.194], [1.562, 10.399, 19.439], [8.43, 1.308, 16.631], [0.721, 4.882, 20.034], [2.646, 6.45, 16.283], [2.89, 2.92, 15.284], [1.561, 0.062, 12.675], [6.52, 1.477, 16.694], [4.056, 9.503, 14.294], [5.089, 6.111, 13.902], [7.33, 7.105, 16.266], [6.723, 6.612, 18.022], [3.406, 10.115, 18.982], [7.968, 4.912, 13.672], [1.092, 5.585, 15.098], [8.632, 5.896, 15.871], [3.393, 6.254, 14.461], [10.191, 5.137, 16.246], [1.048, 9.827, 16.081], [3.109, 3.925, 19.424], [5.322, 1.328, 15.362], [5.671, 4.366, 14.395], [9.315, 3.492, 15.085], [9.943, 3.534, 17.488], [1.352, 6.042, 13.293]]}, "structure_after_r2SCAN": {"cell_angstrom": [10.5, 10.5, 29.0], "elements": "O Si O O Si Si O O O O O Si O Si O Si O O Si O O O O Si Si O Si O Si O Si O O O Si Si O O Si O O O Si O Si O Si Si Si O O O Si Si O O O Si O O O O O O O Si O O O O O O O O O Hf Hf O O O O O O O O Hf O O O O O O O Hf O O O O O O Hf Hf O O O O Hf O Hf Hf O O O Hf Hf O O O O Hf O O O Hf O Hf O O O Hf Hf Hf O Hf O Hf O Hf Hf Hf Hf O O Hf O O Ga O Ga Ga O O Pr O O O Ga Ga Pr O O O O Ga", "tags": "10000011001001100010110110111100101010111001000100110000111000100000101021221112222212211222121221111221111112211112122111212222222222111122111111111111111111111111", "positions_angstrom": [[8.458, 9.516, 9.773], [5.124, 1.172, 6.303], [5.323, 3.706, 8.641], [8.865, 1.651, 6.006], [7.66, 2.62, 6.524], [10.136, 1.412, 6.976], [7.772, 0.52, 11.929], [1.718, 2.346, 10.976], [8.237, 4.099, 6.272], [4.528, 6.225, 8.647], [9.709, 9.065, 12.008], [8.641, 9.618, 8.132], [7.549, 8.554, 5.281], [6.975, 1.976, 11.812], [3.634, 3.241, 12.394], [0.167, 6.698, 8.667], [8.772, 8.165, 7.43], [3.753, 8.69, 9.108], [2.98, 10.063, 9.476], [9.89, 0.076, 7.854], [7.709, 3.288, 12.245], [5.721, 1.615, 12.844], [0.75, 8.021, 7.87], [9.534, 7.371, 11.555], [0.602, 9.37, 13.118], [2.434, 0.303, 8.166], [6.367, 7.482, 11.349], [6.031, 8.846, 12.128], [2.535, 3.736, 11.305], [3.245, 4.275, 9.978], [5.025, 7.752, 8.691], [9.002, 6.321, 5.462], [6.248, 1.856, 10.373], [10.246, 2.674, 8.004], [2.032, 2.328, 16.288], [6.013, 2.256, 8.838], [1.581, 10.062, 10.322], [3.163, 4.462, 7.243], [1.092, 0.895, 11.126], [9.978, 6.415, 12.757], [1.499, 8.084, 12.895], [3.552, 1.296, 5.922], [1.809, 5.321, 6.941], [5.596, 6.235, 12.014], [9.44, 5.14, 6.49], [1.423, 5.681, 8.494], [2.34, 0.419, 6.557], [9.481, 2.737, 16.092], [8.935, 7.883, 5.822], [7.305, 10.165, 7.408], [-0.055, 9.607, 14.575], [3.948, 0.204, 10.646], [4.047, 4.688, 8.635], [1.264, 8.144, 6.321], [5.156, 1.198, 7.94], [0.493, 4.634, 6.221], [6.191, 7.791, 9.792], [8.934, 10.343, 11.055], [10.004, 0.984, 10.84], [9.471, 5.82, 7.968], [0.996, 1.225, 6.151], [10.416, 8.448, 5.418], [7.945, 7.094, 11.561], [2.024, 6.709, 6.075], [6.22, 2.295, 5.812], [6.49, 9.203, 6.36], [7.465, 2.416, 8.129], [5.609, 8.139, 7.215], [10.277, 7.157, 10.173], [2.268, 9.375, 6.034], [1.667, 4.906, 11.983], [5.518, 10.246, 5.625], [4.201, 5.336, 23.501], [5.586, 8.487, 19.83], [6.685, 10.585, 21.733], [8.16, 3.586, 23.12], [7.581, 6.965, 19.599], [6.391, 7.112, 14.529], [0.759, 6.466, 17.293], [1.435, 3.582, 21.734], [4.203, 8.834, 23.498], [6.682, 3.587, 21.738], [9.408, 3.594, 21.533], [4.203, 1.835, 23.498], [2.247, 8.739, 16.092], [5.57, 5.336, 22.028], [4.16, 10.588, 21.541], [4.49, 8.15, 16.839], [5.41, 5.35, 19.786], [1.435, 7.082, 21.737], [1.761, 1.83, 23.548], [9.455, 1.838, 23.486], [7.373, 10.275, 19.073], [0.322, 5.333, 22.02], [0.439, 2.006, 15.913], [7.015, 8.837, 23.549], [1.76, 5.33, 23.55], [7.792, 9.059, 16.388], [0.248, 10.307, 17.656], [5.475, 1.967, 19.905], [4.492, 2.956, 14.087], [0.325, 8.832, 22.017], [4.157, 7.088, 21.542], [3.689, 5.602, 17.349], [0.492, 1.94, 19.876], [5.497, 10.749, 17.36], [8.712, 9.754, 17.864], [2.486, 0.739, 16.141], [4.107, 9.997, 15.931], [0.325, 1.832, 22.016], [7.016, 1.835, 23.548], [8.17, 5.093, 19.543], [9.108, 7.903, 18.769], [0.737, 7.078, 19.15], [9.726, 3.524, 19.376], [1.761, 8.834, 23.548], [8.177, 2.445, 19.252], [6.684, 7.085, 21.738], [1.438, 10.583, 21.731], [4.619, 7.084, 18.471], [2.684, 6.94, 19.204], [6.121, 3.28, 17.439], [9.454, 5.338, 23.494], [6.584, 3.587, 19.256], [9.455, 8.834, 23.489], [8.161, 7.084, 23.121], [4.155, 3.591, 21.543], [9.408, 7.087, 21.532], [7.013, 5.335, 23.551], [2.906, 3.582, 23.127], [8.162, 10.584, 23.118], [5.572, 1.835, 22.026], [9.411, 10.586, 21.532], [2.908, 10.582, 23.124], [0.75, 8.962, 19.924], [5.357, 10.522, 19.301], [2.188, 2.763, 17.841], [4.877, 10.357, 12.314], [2.907, 7.082, 23.127], [5.573, 8.836, 22.026], [1.446, 10.704, 19.287], [8.335, 1.61, 16.442], [0.553, 5.185, 19.858], [2.557, 6.734, 16.053], [2.851, 3.211, 15.253], [1.207, 0.31, 12.678], [6.431, 1.712, 16.559], [4.024, 9.832, 13.992], [5.015, 6.221, 13.764], [7.228, 7.355, 16.096], [6.645, 6.844, 17.871], [3.287, 10.381, 18.888], [7.92, 5.192, 13.485], [1.071, 5.76, 14.973], [8.585, 6.223, 15.697], [3.303, 6.471, 14.226], [10.117, 5.416, 16.056], [0.987, 10.073, 15.948], [2.958, 4.346, 19.275], [5.129, 1.416, 15.307], [5.63, 4.498, 14.256], [9.257, 3.806, 14.929], [9.833, 3.837, 17.342], [1.384, 6.218, 13.164]]}, "notes_on_the_results": {"known_limit": "Where our DFT code holds a lanthanide's 4f shell in the core, it uses pslibrary's PAW files with an added f projector. That projector was set by agreement with VASP, so a repeat in VASP isn't wholly independent. "}, "run_times": ["melt and quench of 2 cells with the learned potential PET-MAD, 64 runs (164 atoms): 2,189 to 5,315 s each on 4 vCPUs (AMD EPYC, Intel Xeon).", "r²SCAN relaxation in our DFT code, 127 runs (164 atoms): 112 to 1,288 s each on 16 vCPUs (AMD EPYC, Intel Xeon).", "HSE06 single point in our DFT code, 4 runs (164 atoms): 423 to 804 s each on 16 vCPUs (AMD EPYC, Intel Xeon).", "r²SCAN relaxation in our DFT code (164 atoms): 599 s on 16 vCPUs (AMD EPYC)."]}